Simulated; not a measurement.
{"formula": "CoNi4Ir2", "space_group": "C2/m", "property": "electric field gradients and quadrupole couplings", "method": {"name": "r²SCAN", "program": "our DFT code", "known_error": "These runs use our DFT code's usual PAW data, as the ground state did."}, "notes": ["The gradients are for atoms at rest. Vzz is the tensor's principal value of largest size. A coupling is the size of eQVzz/h, for the isotope's tabulated quadrupole moment Q (Stone, IAEA, INDC(NDS)-0833, 2021). A site's number counts its element's sites in the structure's order.", "Spin–orbit coupling is left out, which can move the gradients at and beside Ir. In our tests it moved some heavy elements' by next to nothing, and Bi's in Bi₂Se₃ by over half.", "The gradients are those of the magnetic state, whose order, uneven filling of the orbitals or slight distortion can give a site a gradient or an asymmetry that the structure's symmetry forbids. Where it makes a site's atoms differ, the largest is given. An NQR line leaves out the hyperfine field of that order, which would split it.", "The remaining notes are on the crystal's structure and ground state.", "r²SCAN puts the magnetic metals Cr, Fe and Co too low in energy beside many of their compounds, so one that has been made can seem unstable, most of all where that element is among its competing phases.", "r²SCAN can give a metal moments that are too large, or that the real one lacks, and can choose the wrong order."], "caution": "Some of these results are doubtful; see the notes after them.", "structure": {"cell": {"a": 8.005, "b": 3.657, "c": 5.73, "beta": 98.87}, "sites": [["Co", "2a", 0, 0, 0], ["Ni", "4i", 0.141, 0, 0.43], ["Ni", "4i", 0.4306, 0, 0.2927], ["Ir", "4i", 0.2858, 0, 0.8476]], "relaxed_in": "r²SCAN", "starting_structure": "a calculated one from the Alexandria database"}, "values": {"sites": {"Co": {"Vzz_1e21_V_per_m2": 2.0, "asymmetry": 0.06, "isotope": "59Co", "quadrupole_coupling_size_MHz": 20.3, "highest_NQR_line_MHz": 4.36}, "Ni1": {"Vzz_1e21_V_per_m2": 1.21, "asymmetry": 0.63, "isotope": "61Ni", "quadrupole_coupling_size_MHz": 4.74, "highest_NQR_line_MHz": 2.52}, "Ni2": {"Vzz_1e21_V_per_m2": 0.54, "asymmetry": 0.94, "isotope": "61Ni", "quadrupole_coupling_size_MHz": 2.11, "highest_NQR_line_MHz": 1.2}, "Ir": {"Vzz_1e21_V_per_m2": 2.33, "asymmetry": 0.69, "Vzz_axis": "at 28° to its shortest bond (to Ni)", "isotope": "191Ir", "quadrupole_coupling_size_MHz": 45.9, "highest_NQR_line_MHz": 24.7}}}, "ground_state": {"method": "r²SCAN", "program": "our DFT code", "energy_above_hull_meV_per_atom": 33, "magnetic_order": "ferromagnetic"}, "notes_on_the_results": {"notes": ["By Löwdin's projections in our DFT code, Ir's d orbitals hold 8.06 electrons, and dxy + dx²−y² − (dxz + dyz)/2 − dz² is −0.07, with z along the axis of Vzz. These counts move charge from anions to cations, so they compare only between sites with like neighbours, and to about 0.03 electron. A positive imbalance makes Vzz more positive, but uneven p orbitals, which aren't counted, often outweigh it.", "The gradient at Ir is less sure than the known error says.", "The gradient at Ni1 and Ni2 is less sure than the known error says. In our repeats of gradients over 0.3 × 10²¹ V/m² that passed our other checks, our DFT code's and VASP's sizes differed by over a quarter at 17 of 48 sites of Ni, against 4% of the sites of most other elements.", "At Co, Ni1 and Ni2, a coarser mesh of k-points may change the gradient by up to a quarter, or by 0.04 × 10²¹ V/m² where it is small.", "Where the asymmetry is near 1, Vzz's sign and axis say little."]}, "run_times": {"this_property": ["Our DFT code, r²SCAN single point with electric field gradients (7 atoms, 5,082 k-points, spin-polarised): 2.0 min on 16 vCPUs (Intel Xeon).", "Our DFT code, r²SCAN single point with electric field gradients on a coarser k-mesh as a check (7 atoms, 2,400 k-points, spin-polarised): 2.4 min on 16 vCPUs (Intel Xeon).", "Our DFT code, r²SCAN single point (7 atoms, 1,296 k-points, spin-polarised): 75 s on 16 vCPUs (AMD EPYC).", "Together these used 91 vCPU-minutes."]}}